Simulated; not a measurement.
{"formula": "Ba2HfO4", "space_group": "I4/mmm", "property": "point defect", "of": {"defect": "interstitial O"}, "method": {"name": "HSE06 supercell at one k-point, with the atoms held where r²SCAN left them after a search in PBEsol, and corrected for its size", "program": "VASP 6.6.1, with our DFT code for the band gap and the permittivities, and pydefect 0.10.1 for the correction", "known_error": "This sort of defect wasn't checked systematically, but donors' levels deeper than 0.1 eV were 0.3 eV from measured ones on average, and anion vacancies' 0.5 eV."}, "notes": ["Charges from +2 to −2 were calculated, in a supercell of 63 atoms whose images lie 11.1 Å apart. There, at one mean-value k-point, away from Γ, VASP relaxed 15 defect structures with PBEsol, and then, with r²SCAN, the best at each charge that the defect held. A relaxation stops, often at its first step in the second functional, once it is predicted to gain under 4 meV more in the first or 8 meV in the second, and that gain is counted. One that runs out of steps may have up to 50 meV left. The size correction (after Kumagai and Oba) uses a static permittivity of 19 to 34 by axis.", "VASP then ran HSE06 on three of the defect's structures and on the perfect cell, with the atoms held. Those are the states that were stable in r²SCAN or might become so, and the hybrid hasn't tested any other charge. The valence-band top is the perfect cell's highest level, moved by r²SCAN's step from its k-point to the true top, and the gap of 4.9 eV is HSE06's by our DFT code. These values leave out spin–orbit coupling, which hardly changes the ground state's gap.", "Only its likeliest places were calculated, so a lower one may have been missed. Only the nearest neighbours are listed, so longer bonds may be left out.", "The remaining notes are on the crystal's structure and ground state.", "The gap in r²SCAN is typically 20 to 30% too narrow, by our tests."], "caution": "Some of these results are doubtful; see the notes after them.", "values": {"host_band_gap_eV": 4.85, "stable_charges": [0, -2], "transition_levels": [{"charges": "0/-2", "above_valence_band_eV": 2.56, "below_conduction_band_eV": 2.29}]}, "structure": {"cell": {"a": 4.166, "c": 13.482}, "sites": [["Ba", "4e", 0, 0, 0.3524], ["Hf", "2a", 0, 0, 0], ["O", "4c", 0, 0.5, 0], ["O", "4e", 0, 0, 0.1561]], "relaxed_in": "r²SCAN", "starting_structure": "a calculated one from the Materials Project"}, "ground_state": {"method": "r²SCAN", "program": "our DFT code", "energy_above_hull_meV_per_atom": 0, "magnetic_order": "none"}, "notes_on_the_results": {"notes": ["As the Fermi level rises through the gap, the defect's charge goes from 0 to −2. (0/−2) lies 2.56 eV above the valence-band top and 2.29 eV below the conduction-band bottom. It takes more than one electron at once (negative U), and there the charge −1 lies 0.47 eV higher. No positive state was found to be stable in the gap.", "Counting from the valence-band top, the study from r²SCAN's energies, in the same gap, has (0/−2) at 2.47 eV.", "At a charge of −2, it has 4 Ba at 2.42 Å and 4 O at 2.85 Å. At a charge of 0, it has 1 O at 1.49 Å, and one O atom has moved 0.8 Å away from it.", "At a charge of 0, HSE06 leaves a force of 1.2 eV/Å, net of any in the perfect cell, on an atom, so that state might gain up to some tenths of an eV by relaxing.", "HSE06 often makes so wide a gap too narrow, by a few tenths of an eV or, in the widest, by over 2 eV, so levels may lie further from one edge or both than is given, and one just inside the true gap may be missed."]}, "run_times": {"this_property": ["Our DFT code, r²SCAN single point (7 atoms, 72 k-points): 5 s on 4 vCPUs (AMD EPYC).", "Our DFT code, HSE06 single point with band energies (7 atoms, 75 k-points, bands at 6 k-points): 46 s on 16 vCPUs (AMD EPYC).", "Our DFT code, r²SCAN single point with band energies (7 atoms, 147 k-points, bands at 4 k-points): 6 s on 4 vCPUs (AMD EPYC).", "Our DFT code, r²SCAN DFPT Γ-point phonons, permittivity and Born charges with their ground state (7 atoms, 72 k-points, further k-points of its own for the field's response): 35 s on 4 vCPUs (AMD EPYC).", "pydefect, finite-size charge corrections, 14 runs: 2 to 3 s each on 4 vCPUs, summing to 29 s.", "Its runs, timed or not, include those on the perfect crystal, and the semilocal search for the defect's structures."]}}